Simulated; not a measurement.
{"formula": "Sr2Pd4Sb3", "space_group": "Cmce", "property": "Bader charges", "method": {"name": "r²SCAN, with Bader's analysis of the density", "program": "our DFT code", "known_error": "In our tests on over 100 crystals, our DFT code's and VASP's mean charges of an element differed by 0.01 e in the median, and by about 0.3 e at most, in perchlorates, where our DFT code's match a calculation with all the electrons."}, "notes": ["Sites are numbered by element in the order of the structure's list, and are given only where an element's atoms differ by 0.05 e or more.", "A Bader charge is not an oxidation state: in a salt it's usually smaller, and in an alloy it also counts how the atoms share the space.", "Our own script averages the atoms' charges, and gives any maximum of the density on a bond between two like atoms of a non-metal or metalloid to those atoms.", "Electrons between the atoms, as in an electride, count as an atom's unless the density has a maximum there.", "The values leave out spin–orbit coupling."], "values": {"mean_charges_e": {"Sr": 1.38, "Pd": -0.6, "Sb": -0.12}, "charges_of_unlike_sites_e": {"Sb1": -0.25, "Sb2": -0.05}, "mean_basin_volumes_Å3": {"Sr": 18.5, "Pd": 21.6, "Sb": 25.1}}, "structure": {"cell": {"a": 6.422, "b": 16.404, "c": 7.554}, "sites": [["Sr", "8f", 0, 0.1025, 0.4124], ["Pd", "8e", 0.25, 0.4281, 0.25], ["Pd", "8f", 0, 0.1721, 0.0062], ["Sb", "4a", 0, 0, 0], ["Sb", "8e", 0.25, 0.2603, 0.25]], "relaxed_in": "r²SCAN", "starting_structure": "a calculated one from the Alexandria database"}, "ground_state": {"method": "r²SCAN", "program": "our DFT code", "energy_above_hull_meV_per_atom": 79, "magnetic_order": "none"}, "run_times": {"this_property": ["Our DFT code, r²SCAN single point with Bader charges (18 atoms, 216 k-points): 50 s on 16 vCPUs (Intel Xeon)."]}}